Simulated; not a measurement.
{"formula": "K2Fe(CO3)2", "space_group": "C2/m", "property": "band gap", "method": {"name": "HSE06, without phonons or spin–orbit coupling", "program": "dft", "known_error": "In our tests on 44 magnetic insulators of 3d metals, HSE06 missed the measured gap, mostly an edge of absorption, by 0.7 eV on average, and was usually too wide."}, "notes": ["Whether the gap is direct is judged in the zone of the magnetic cell, which is twice as large as the crystal's primitive cell and folds its bands.", "Excitations within a partly filled d shell can absorb light far below this gap.", "The remaining notes are on the crystal's structure and ground state.", "r²SCAN+U can choose the wrong magnetic order, or give one to a crystal that really has none.", "With a U, an order of the d orbitals can distort a crystal far more than it really does."], "structure": {"cell": {"a": 9.026, "b": 5.229, "c": 6.498, "beta": 118.85}, "sites": [["K", "4i", 0.2112, 0, 0.6299], ["Fe", "2a", 0, 0, 0], ["C", "4i", 0.4024, 0, 0.2162], ["O", "4i", 0.2619, 0, 0.2244], ["O", "8j", 0.0259, 0.2863, 0.7803]], "relaxed_in": "r²SCAN+U (U = 2.5 eV on Fe)", "starting_structure": "a calculated one, made by putting other elements into a structure from the Materials Project or the Crystallography Open Database and relaxing it with the learned potential PET-OMat"}, "values": {"band_gap_eV": 3.91, "gap_type": "direct", "least_direct_gap_eV": 3.91, "sizes_of_the_largest_moments_within_atomic_spheres_μB": {"Fe": 3.5}}, "ground_state": {"method": "r²SCAN+U", "program": "dft", "energy_above_hull_meV_per_atom": 0, "band_gap_eV": 3.13, "magnetic_order": "antiferromagnetic"}, "notes_on_the_results": {"notes": ["The remaining notes are on the crystal's structure and ground state.", "The crystal's relaxation began in space group R-3m with 11 atoms in the primitive cell, and didn't keep that symmetry."]}, "run_times": {"this_property": ["HSE06 single point with band energies (22 atoms, 18 k-points, bands at 6 k-points, spin-polarised): 75 s on 16 vCPUs (Intel Xeon)."]}}